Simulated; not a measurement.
{"formula": "InSbSe2", "space_group": "R-3m", "property": "lattice thermal conductivity", "of": {"temperature_K": 600}, "method": {"name": "the phonons' Boltzmann equation with three-phonon, four-phonon and isotope scattering but none by electrons, and wave-like tunnelling between branches, on forces from r²SCAN+rVV10", "program": "The DFT code, phono3py 4.13 and FourPhonon 1.3, with our own scripts for the force constants", "known_error": "In our tests near 300 K, some in PBEsol, crystals that were too anharmonic for this method or had imaginary modes came out at 0.3 to 4 times the measured value."}, "notes": ["The crystal is taken as perfectly ordered, and any mixing of its elements on one kind of site, as in a solid solution, would usually lower the conductivity, and greatly if their masses differ widely.", "The supercells' electrons are smeared by 0.2 eV, which weakens any anomaly that comes from the Fermi surface.", "Wavevectors q are in the reciprocal axes of the conventional cell.", "The values leave out spin–orbit coupling."], "caution": "Some of these results are doubtful; see the notes after them.", "structure": {"cell": {"a": 4.182, "c": 21.112}, "sites": [["In", "3a", 0, 0, 0], ["Sb", "3b", 0, 0, 0.5], ["Se", "6c", 0, 0, 0.2445]], "relaxed_in": "r²SCAN+rVV10", "starting_structure": "a calculated one from the Alexandria database"}, "values": {"conductivity_W_per_m_K": null}, "ground_state": {"method": "r²SCAN+rVV10", "program": "dft", "energy_above_hull_meV_per_atom": 162, "magnetic_order": "none"}, "notes_on_the_results": {"notes": ["The conductivity isn't settled, since in displacements as large as thermal motion's at 600 K the cubic forces are 37.9% of the harmonic ones, and we trust force constants of the lattice at rest only up to 30%. The fitted force constants give no imaginary phonon.", "Its phonons' widths are on average 19.8% of their frequencies, counting none as over 100%, where we trust this perturbation theory only up to 8%. Without four-phonon scattering, whose calculated rates are unsure once they are so high, the mean width would be 10.7%. The solution itself came to 0.67 W/(m K), as a mean over directions. That and the figures below may be far off, and count as no values. In our tests, crystals that were too anharmonic mostly came out at 0.4 to 0.9 times their measured conductivities, but CuI at 4 times. The force constants were fitted to the forces in 108 randomly displaced supercells, without the long-range forces of Born charges, which need a gap.", "By direction, the solution came to 0.72 W/(m K) in the plane of a and b, and 0.55 along c.", "In r²SCAN+rVV10 the crystal has no gap, or one of under 0.1 eV. Heat that electrons carry, which is most of a good metal's, is left out, and so is their scattering of phonons. In our test, InAs, InSb and black phosphorus, whose calculated gaps are under 0.1 eV, came within 13% of their measured conductivities. Cu, TiC and θ-TaN came within 15% of the lattice's part in published calculations that have that scattering, but W was 4 times as high. Al was about 2 to 3.5 times as high as published even without it. TiN, HfN, TaC and NbC, which were checked for their high values, were 4 to 9 times as high as published lattice parts.", "The heat capacity is 1.55 MJ/(m³ K). In displacements as large as classical thermal motion's, the cubic forces are 38% of the harmonic ones. The strongest bonds set that figure, which says little of a loosely held atom. Over all the modes, most of which carry little heat, the phonons' widths are on average 19.8% of their frequencies, and would be 10.7% without four-phonon scattering. Four-phonon collisions make 28% of the scattering of those that carry the heat.", "Half of the heat is carried by phonons below 40 cm⁻¹, and nine tenths below 106, in a spectrum that reaches 176. Half is carried by free paths of over 2.8 nm, in modes that hold 3.1% of the heat capacity. Half is carried by phonons that are faster than 1.8 km/s, and half by those that live longer than 1.4 ps. These medians follow whichever modes still carry the heat, so more scattering can raise them.", "By frequency, in steps of 20 cm⁻¹ from zero, the shares of the heat are 20, 30, 23, 7, 8, 5 and 4%, with 3% above 140. By branch, counted from the lowest at each wavevector, the first 6 carry 36, 21, 15, 2, 5 and 2%, and the other 6 together 19%.", "These are the 8 modes with the largest shares of the heat on this mesh of 3,969 wavevectors, each with its number of equivalent wavevectors, its frequency, speed and lifetime, and their joint share: branch 3 at q = (1/21, 0, 0), ×6, 17 cm⁻¹, 4.1 km/s, 6.8 ps, 2.8%; branch 2 at q = (1/21, 1/21, 1/3), ×12, 15 cm⁻¹, 2.8 km/s, 6.0 ps, 1.9%; branch 2 at q = (1/21, 0, 0), ×6, 9 cm⁻¹, 2.6 km/s, 11 ps, 1.8%; branch 1 at q = (1/21, 0, 0), ×6, 8 cm⁻¹, 2.5 km/s, 9.6 ps, 1.4%; branch 1 at q = (1/21, 1/21, 1/3), ×12, 15 cm⁻¹, 2.7 km/s, 4.4 ps, 1.3%; branch 1 at q = (2/21, 1/21, 0), ×12, 14 cm⁻¹, 2.3 km/s, 6.2 ps, 1.1%; branch 1 at q = (0, 1/21, 1/3), ×6, 9 cm⁻¹, 1.8 km/s, 13 ps, 1.1%; branch 2 at q = (1/21, 0, 1/3), ×6, 10 cm⁻¹, 1.7 km/s, 12 ps, 0.9%. The modes nearest Γ also stand for the longer waves that the mesh misses, so their shares, and those of the lowest frequencies, depend on the mesh. The four-phonon rates are sampled at random, so the lifetime and share of a mode that is scattered mostly that way can be far off.", "It would be 31% higher without four-phonon scattering, the same with one isotope of each element, and the same by relaxation times. Tunnelling between modes gives 42% of it, or 0.28 W/(m K), which is left out of the shares of the heat above. Our own correction for the longest sound waves, which phono3py's mesh samples poorly, gives 3% of the conductivity. In grains of 100 nm, whose walls scatter every phonon, it is 0.65 W/(m K), or 97% as much. That includes 0.28 W/(m K) of tunnelling, which was calculated again with the walls' scattering added to the modes' widths. Of the heat in those grains, tunnelling aside, half is carried below 42 cm⁻¹ and nine tenths below 109, and the lowest three branches carry 71%. With tunnelling, the conductivity within such a grain is 0.70 W/(m K) along a, 0.70 along b and 0.53 along c. Tunnelling isn't calculated again for the mean values without four-phonon scattering and with one isotope of each element, but is held at 0.28 W/(m K).", "By the fitted force constants, the lowest optical mode at Γ is 32 cm⁻¹, moving the atoms mostly perpendicular to c, with 53% of its kinetic energy on Sb and 47% on Se; and the lowest mode of the waves that double the cell, at q = (0, 0, 3/2), is 36 cm⁻¹, moving the atoms mostly perpendicular to c, with 78% of its kinetic energy on Sb and 22% on Se. Under 40 cm⁻¹ the fit can be off by tens of cm⁻¹, and can hide a weak instability. A mode can be low because its atoms are heavy, so these shares needn't show which atom is held most loosely.", "At 600 K its phonons are strongly damped. Heat then also shifts their frequencies, which is left out, and can change the value by a third or more.", "A separate calculation of its harmonic spectrum, by frozen waves, found no imaginary mode at its own wavevectors."]}, "run_times": {"this_property": ["Drawing of randomly displaced supercells: 1 s on 4 vCPUs (AMD EPYC).", "r²SCAN+rVV10 single point, 108 runs: from 7 s (16 atoms, 48 k-points) to 50 s (32 atoms, 60 k-points) on 16 vCPUs, summing to 38 min.", "r²SCAN+rVV10 single point, 4 runs (16 atoms, 3×3×3 k-mesh): 21 to 26 s each on 4 vCPUs (AMD EPYC), summing to 95 s.", "phono3py and FourPhonon, phonon Boltzmann transport with three-phonon scattering and randomly sampled four-phonon processes, after a fit of force constants to given forces (4 atoms, 3,969 three-phonon q-points): 3.4 min on 16 vCPUs (Intel Xeon).", "Together these used 11 vCPU-hours."]}}